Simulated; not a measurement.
{"formula": "IrAl4Ge", "space_group": "I4_1/amd", "property": "plasma frequency and Fermi velocity", "method": {"name": "r²SCAN", "program": "The DFT code and BoltzTraP2 26.3.1", "known_error": "In our tests on 28 metals, its plasma frequencies missed the measured ones by 13% in the median and were mostly too high, most of all in the magnets Fe and FeSn, at 1.7 and 2.6 times the measured."}, "notes": ["BoltzTraP2 interpolated the bands from 278 irreducible k-points. The sums over the Fermi surface are at 300 K, without spin–orbit coupling. The plasma frequency is Drude's, unscreened. All electrons are taken to have one mean free path λ, which isn't calculated. Correlations that make electrons heavier are left out."], "values": {"plasma_frequency_eV": 4.94, "rms_fermi_velocity_1e5_m_per_s": 7.88, "resistivity_times_mean_free_path_1e-16_ohm_m2": 17.1, "lowest_plasma_frequency_eV": 4.92, "highest_plasma_frequency_eV": 4.99, "resistivity_times_mean_free_path_along_best_axis_1e-16_ohm_m2": 16.8, "resistivity_times_mean_free_path_along_worst_axis_1e-16_ohm_m2": 17.5}, "structure": {"origin_choice": 2, "cell": {"a": 5.985, "c": 11.818}, "sites": [["Ir", "4a", 0, 0.75, 0.125], ["Al", "16f", 0.227, 0, 0], ["Ge", "4b", 0, 0.25, 0.375]], "relaxed_in": "r²SCAN", "starting_structure": "a calculated one from the Alexandria database"}, "ground_state": {"method": "r²SCAN", "program": "dft", "energy_above_hull_meV_per_atom": 0, "magnetic_order": "none"}, "notes_on_the_results": {"notes": ["The plasma frequency is 4.92 eV in the ab plane and 4.99 along c, with a root mean square of 4.94. On their own k-mesh, these sums have 0.27 states per eV and atom at the Fermi level.", "The resistivity times λ is 16.8 × 10⁻¹⁶ Ω m² in the ab plane and 17.5 along c, with a harmonic mean of 17.1."]}, "run_times": {"this_property": ["r²SCAN single point with band energies (12 atoms, 200 k-points, bands at 46 k-points): 14 s on 4 vCPUs (AMD EPYC).", "r²SCAN single point with band energies, 4 runs (12 atoms, 200 k-points): from 8 s (bands at 100 k-points) to 14 s (bands at 320 k-points) on 16 vCPUs (AMD EPYC), summing to 43 s.", "BoltzTraP2, band interpolation and Boltzmann transport, 3 runs (12 atoms, 4 bands): from 8 s (278 irreducible k-points) to 9 s (100 irreducible k-points) on 4 vCPUs (AMD EPYC), summing to 26 s.", "Together these used 14 vCPU-minutes."]}}